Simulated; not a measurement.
{"formula": "Hf2TiNi3PdAs4", "space_group": "Pm", "property": "relaxed structure and formation energy", "method": {"name": "r²SCAN", "program": "dft", "known_error": "On compounds other than oxides and halides in our tests, it missed measured formation enthalpies by 0.06 eV per atom and volumes by 1.6% on average. Its competing phases and elements may have used any of our builds. Put on one zero, their energies agreed within 0.13 meV per atom in nine of ten, but about one magnetic run in fifty ended in another state."}, "notes": ["A learned potential took the relaxation's first steps, and DFT finished it. No distortion of lower symmetry was looked for, except any that an order of spins or orbitals brings, so the crystal may be unstable against one.", "The values with spin–orbit coupling rest on a further run, with no atom moved. All the others leave it out.", "The hull is built from a list of measured and predicted phases of these elements, in the same method. Most of those were relaxed by a learned potential and then loosely by DFT, which in a few left the potential's cell as it was.", "In our tests the cohesive energies of 22 transition metals missed by 0.4 eV per atom on average, and a compound carries its elements' errors in proportion.", "The states at the Fermi level are averaged over about 0.1 eV.", "A label such as Hf1 counts that element's sites, in the structure's order.", "The formation energy is relative to hcp Hf, ω-Ti (lower in r²SCAN than its usual form), ferromagnetic fcc Ni, fcc Pd (ferromagnetic in r²SCAN, unlike the real metal; the moments lower that metal by about 10 meV per Pd atom) and black As (not its usual form).", "Our list of phases has no other structure of this formula, so none was compared."], "values": {"formation_energy_eV_per_atom": -0.778, "energy_above_hull_meV_per_atom": 24, "cohesive_energy_eV_per_atom": 5.05, "band_gap_eV": 0.0, "states_at_fermi_level_per_eV_per_atom": 0.13, "unenhanced_sommerfeld_coefficient_mJ_per_K2_per_mol_of_atoms": 0.31, "density_g_per_cm3": 9.43, "volume_Å3_per_atom": 15.8, "magnetic_order": "none", "formation_energy_with_spin_orbit_eV_per_atom": -0.776, "band_gap_with_spin_orbit_eV": 0.0, "states_at_fermi_level_with_spin_orbit_per_eV_per_atom": 0.13, "dimensions_of_bonding": 3, "is_polar": true, "nearest_neighbours_Å": {"Ni–As": 2.33, "Pd–As": 2.5, "Ti–As": 2.54, "Hf–As": 2.71}, "neighbours": {"Hf1": "5 As (1 at 2.75, 2 at 2.77 and 2 at 2.83 Å), 4 Ni (1 at 2.81, 2 at 2.86 and 1 at 3.06 Å), 2 Pd at 2.87 Å, 2 Ti at 3.25 and 3.39 Å and 2 Hf at 3.33 Å", "Hf2": "5 As (2 at 2.71, 1 at 2.73 and 2 at 2.80 Å), 1 Pd at 2.79 Å, 5 Ni (2 at 2.82 and 3 at 2.99 Å) and 2 Hf at 3.33 Å [1 more As at 3.60 Å]", "Ti": "5 As (1 at 2.54, 2 at 2.56 and 2 at 2.71 Å), 4 Ni (1 at 2.84, 2 at 2.88 and 1 at 3.10 Å), 2 Pd at 2.96 Å and 2 Hf at 3.25 and 3.39 Å [1 more As at 3.65 Å]", "Ni1": "4 As (3 at 2.33 and 1 at 2.38 Å), 2 Ni at 2.79 Å, 1 Ti at 2.84 Å and 3 Hf (2 at 2.99 and 1 at 3.06 Å)", "Ni2": "4 As (1 at 2.39, 2 at 2.41 and 1 at 2.70 Å), 2 Pd at 2.68 Å, 3 Hf (1 at 2.81 and 2 at 2.82 Å) and 1 Ti at 3.10 Å [NiAs₄ tetrahedron, uneven bonds, angles 100 to 117°]", "Ni3": "4 As (2 at 2.40, 1 at 2.42 and 1 at 2.48 Å), 2 Ni at 2.79 Å, 3 Hf (2 at 2.86 and 1 at 2.99 Å) and 2 Ti at 2.88 Å", "Pd": "4 As (1 at 2.50, 2 at 2.55 and 1 at 2.59 Å), 2 Ni at 2.68 Å, 3 Hf (1 at 2.79 and 2 at 2.87 Å) and 2 Ti at 2.96 Å [PdAs₄ tetrahedron, angles 95 to 117°]", "As1": "2 Ni at 2.33 and 2.70 Å, 1 Ti at 2.54 Å, 2 Pd at 2.55 Å and 2 Hf at 2.80 Å", "As2": "4 Ni (1 at 2.38, 1 at 2.39 and 2 at 2.40 Å) and 3 Hf (2 at 2.71 and 1 at 2.75 Å)", "As3": "3 Ni (2 at 2.33 and 1 at 2.42 Å), 1 Pd at 2.50 Å, 2 Ti at 2.71 Å and 3 Hf (1 at 2.73 and 2 at 2.77 Å)", "As4": "3 Ni (2 at 2.41 and 1 at 2.48 Å), 2 Ti at 2.56 Å, 1 Pd at 2.59 Å and 2 Hf at 2.83 Å"}, "shortest_distances_of_other_pairs_Å": {"Ti–Ti": 3.76, "Pd–Pd": 3.76}, "lowest_mixture_of_other_formulas": [{"formula": "Hf3Ni3As4", "space_group": "I-43d", "share_of_atoms": 0.498, "formation_energy_eV_per_atom": -0.851, "structure_is_from": "Alexandria"}, {"formula": "Ti3Ni4As4", "space_group": "Pm", "share_of_atoms": 0.333, "formation_energy_eV_per_atom": -0.76, "structure_is_from": "OQMD"}, {"formula": "HfPd5As", "space_group": "P4/mmm", "share_of_atoms": 0.084, "formation_energy_eV_per_atom": -0.684, "structure_is_from": "Alexandria"}, {"formula": "Hf3Pd4As4", "space_group": "Pm", "share_of_atoms": 0.075, "formation_energy_eV_per_atom": -0.847, "structure_is_from": "OQMD"}, {"formula": "NiPd2As2", "space_group": "Ibam", "share_of_atoms": 0.01, "formation_energy_eV_per_atom": -0.381, "structure_is_by_analogy": true}], "energy_above_that_mixture_meV_per_atom": 24}, "structure": {"cell": {"a": 6.332, "b": 3.765, "c": 7.29, "beta": 90.88}, "sites": [["Hf", "1a", 0, 0, 0], ["Hf", "1b", 0.0683, 0.5, 0.3729], ["Ti", "1a", 0.509, 0, 0.8646], ["Ni", "1a", 0.3992, 0, 0.241], ["Ni", "1a", 0.9064, 0, 0.6224], ["Ni", "1b", 0.6914, 0.5, 0.1206], ["Pd", "1b", 0.1731, 0.5, 0.7458], ["As", "1a", 0.3246, 0, 0.553], ["As", "1a", 0.7665, 0, 0.3155], ["As", "1b", 0.3127, 0.5, 0.0677], ["As", "1b", 0.767, 0.5, 0.7882]], "relaxed_in": "r²SCAN", "before_relaxation": {"source": "a calculated one from the Open Quantum Materials Database", "space_group": "Pm", "cell": {"a": 6.343, "b": 3.785, "c": 7.349, "beta": 90.64}, "sites": [["Hf", "1a", 0, 0, 0], ["Hf", "1b", 0.0689, 0.5, 0.3725], ["Ti", "1a", 0.5092, 0, 0.8662], ["Ni", "1a", 0.3975, 0, 0.2411], ["Ni", "1a", 0.9071, 0, 0.6217], ["Ni", "1b", 0.6905, 0.5, 0.1221], ["Pd", "1b", 0.1758, 0.5, 0.7442], ["As", "1a", 0.3299, 0, 0.5537], ["As", "1a", 0.7666, 0, 0.3161], ["As", "1b", 0.3111, 0.5, 0.0662], ["As", "1b", 0.7674, 0.5, 0.7887]]}}, "notes_on_the_results": {"notes": ["Through its 5 As, Hf1 shares edges with 4 Hf, 2 Ti, 4 Ni and 2 Pd, and corners with 4 Ti and 8 Ni. Through its 5 As, Hf2 shares edges with 4 Hf, 5 Ni and 1 Pd, and corners with 4 Ti, 5 Ni and 3 Pd. Through its 5 As, Ti shares edges with 2 Hf, 2 Ti, 4 Ni and 2 Pd, and corners with 8 Hf, 6 Ni and 2 Pd. Through its 4 As, Ni1 shares edges with 3 Hf, 1 Ti and 2 Ni, and corners with 5 Hf, 3 Ti, 4 Ni (Ni–As–Ni 108 to 124°) and 4 Pd. Through its 4 As, Ni2 shares edges with 3 Hf, 1 Ti and 2 Pd, and corners with 3 Hf, 3 Ti and 8 Ni (Ni–As–Ni 103 to 128°). Through its 4 As, Ni3 shares edges with 3 Hf, 2 Ti and 2 Ni, and corners with 5 Hf, 6 Ni (Ni–As–Ni 103 to 128°) and 2 Pd. Through its 4 As, Pd shares edges with 3 Hf, 2 Ti and 2 Ni, and corners with 3 Hf, 2 Ti, 6 Ni and 2 Pd (Pd–As–Pd 95°).", "No lower state came from starting with parallel or opposed spins.", "It has no gap, as the valence and conduction bands overlap, by at least 0.22 eV.", "With spin–orbit coupling it has no gap, as the valence and conduction bands overlap by at least 0.20 eV. Without it there is none, as they overlap by at least 0.22 eV. The two overlaps come from different k-points, so a change in them needn't all be the coupling's."]}, "run_times": {"relaxation_and_ground_state": ["The learned potential PET-OMat, first guess at the structure, which DFT may not use (11 atoms): 9 s on 4 vCPUs (AMD EPYC).", "r²SCAN single point, 4 runs (11 atoms): from 17 s (180 k-points, light settings) to 27 s (224 k-points, light settings) on 4 vCPUs (AMD EPYC), summing to 88 s.", "r²SCAN single point, 8 runs: from 18 s (11 atoms, 192 k-points, spin-polarised, light settings) to 49 s (22 atoms, 90 k-points, spin-polarised, light settings) on 16 vCPUs (AMD EPYC), summing to 4.2 min.", "r²SCAN relaxation (11 atoms, 216 k-points, 6 steps): 34 s on 16 vCPUs (AMD EPYC).", "r²SCAN single point with band energies, 3 runs (11 atoms, 270 k-points): from 17 s (bands at 35 k-points) to 70 s (bands at 1,166 k-points) on 16 vCPUs (AMD EPYC), summing to 2.0 min.", "r²SCAN single point with band energies (11 atoms, 270 k-points, bands at 10 k-points): 37 s on 4 vCPUs (AMD EPYC).", "r²SCAN single point with density of states (11 atoms, 96 k-points, 768-point k-mesh for the density of states): 12 s on 16 vCPUs (AMD EPYC).", "r²SCAN+SOC single point with density of states (11 atoms, 96 k-points, 768-point k-mesh for the density of states): 86 s on 16 vCPUs (AMD EPYC).", "r²SCAN+SOC single point with band energies (11 atoms, 96 k-points, bands at 14 k-points): 36 s on 16 vCPUs (AMD EPYC).", "Together these used 2.6 vCPU-hours."]}}